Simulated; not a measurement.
{"formula": "Sc2W3O12", "space_group": "P2/c", "property": "elastic stiffness", "method": {"name": "r²SCAN, from the stresses under strains of about 1% with the atoms relaxed, at 0 K", "program": "dft", "known_error": "In our tests of r²SCAN on semiconductors and insulators without moments, the bulk modulus was typically 6% from the measured one (167 crystals), and the shear modulus 4%, mostly too high (57)."}, "notes": ["The constants are the independent ones, in Voigt's notation, with x along a and y in the plane of a and b.", "The first three moduli are a polycrystal's, as Hill's means of Reuss's and Voigt's bounds, and they give the sound speeds and the Debye temperature. The hydrostatic bulk modulus is a single crystal's, in the limit of zero pressure. The minimum conductivity is Cahill's estimate of what vibrations alone would carry in the same solid fully disordered, at high temperature, and isn't the crystal's.", "An elastically stable crystal can still have unstable vibrations.", "The values leave out spin–orbit coupling.", "The remaining notes are on the crystal's structure and ground state.", "In a wide-gap oxide of Ti, V, Nb, Ta, Mo or W, the gap in r²SCAN is typically 0 to 15% below the measured edge of absorption, by our tests."], "values": {"bulk_modulus_GPa": 132, "shear_modulus_GPa": 53.9, "young_modulus_GPa": 142, "poisson_ratio": 0.32, "elastically_stable": true, "elastic_constants_GPa": {"C11": 264, "C12": 78.0, "C13": 87.6, "C22": 196, "C23": 107, "C33": 189, "C44": 74.9, "C55": 61.3, "C66": 30.6, "C15": 17.7, "C25": -9.3, "C35": -8.6, "C46": 9.3}, "density_g_per_cm3": 6.75, "hydrostatic_bulk_modulus_GPa": 131, "bulk_modulus_bounds_GPa": [131, 133], "shear_modulus_bounds_GPa": [49.3, 58.4], "universal_anisotropy_index": 0.93, "bulk_over_shear_modulus": 2.45, "young_moduli_along_x_y_z_GPa": [209, 131, 121], "linear_compressibilities_along_x_y_z_per_TPa": [2.02, 2.8, 2.79], "longitudinal_sound_speed_km_per_s": 5.49, "transverse_sound_speed_km_per_s": 2.82, "mean_sound_speed_km_per_s": 3.16, "debye_temperature_K": 411, "minimum_lattice_thermal_conductivity_W_per_m_K": 1.2}, "measured": ["Measured on Sc2(WO4)3 (Pbcn): density 4440 kg/m³, or 4.44 g/cm³.", "Measured on Sc2(WO4)3 (Pbcn): density 4.49 g/cm³."], "structure": {"cell": {"a": 6.9, "b": 5.765, "c": 10.786, "beta": 107.21}, "sites": [["Sc", "4g", 0.1872, 0.1674, 0.0964], ["W", "2e", 0, 0.6846, 0.25], ["W", "4g", 0.3337, 0.3231, 0.4283], ["O", "4g", 0.142, 0.3857, 0.9294], ["O", "4g", 0.1406, 0.1298, 0.457], ["O", "4g", 0.1702, 0.1194, 0.7125], ["O", "4g", 0.1917, 0.3928, 0.2445], ["O", "4g", 0.4677, 0.405, 0.593], ["O", "4g", 0.489, 0.1331, 0.11]], "relaxed_in": "r²SCAN", "starting_structure": "a calculated one from the Materials Project"}, "ground_state": {"method": "r²SCAN", "program": "dft", "energy_above_hull_meV_per_atom": 23, "magnetic_order": "none"}, "notes_on_the_results": {"notes": ["The remaining notes are on the crystal's structure and ground state.", "The crystal lies 23 meV per atom above another structure of this formula, a measured one (COD 4001188) in space group Pbcn."]}, "run_times": {"this_property": ["r²SCAN relaxation in a fixed cell for the elastic constants, 9 runs (34 atoms, 48 k-points): from 26 s (2 steps) to 85 s (7 steps) on 16 vCPUs (Intel Xeon), summing to 8.5 min."]}}